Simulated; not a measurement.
{"formula": "Ag3BiS3", "space_group": "R3c", "property": "spin–orbit splittings at the band edges", "method": {"name": "r²SCAN with spin–orbit coupling", "program": "dft", "known_error": "In our tests on 11 semiconductors with no atom heavier than tellurium, r²SCAN's split-off energies were typically 5% under the measured ones (in Carrier and Wei, arXiv:cond-mat/0403409), while its gaps are usually too narrow, and its spin splittings have had only one test against measurement (Sakano et al., arXiv:1205.3005)."}, "notes": ["The bands, and so the gap, were made self-consistent with spin–orbit coupling, with no atom moved.", "Coordinates of k are in the reciprocal axes of the conventional cell.", "The remaining notes are on the crystal's structure and ground state.", "r²SCAN puts Cu's and Ag's filled d levels too high, so such a compound's gap is typically 0.6 to 1.1 eV too narrow, and can close.", "With spin–orbit coupling a gap in r²SCAN is usually too narrow, so it needn't be nearer the real one than the gap without."], "caution": "The crystal's structure or ground state is in some doubt; see the notes after the results.", "values": {"r²SCAN_gap_without_the_coupling_eV": 1.12, "r²SCAN_gap_with_the_coupling_eV": 0.79, "valence_top_at": "Γ", "conduction_bottom_at": "near k = (0.5, 0, 0.08)", "valence_spin_splitting_meV": 0, "valence_spin_splitting_coefficient_α_eV_Å": 0.08, "conduction_spin_splitting_meV": 390}, "structure": {"cell": {"a": 11.272, "c": 8.706}, "sites": [["Ag", "18b", 0.0329, 0.4004, 0], ["Bi", "6a", 0, 0, 0.1533], ["S", "18b", 0.2253, 0.1202, 0.4959]], "relaxed_in": "r²SCAN", "starting_structure": "a calculated one, made by putting other elements into a structure from the Materials Project or the Crystallography Open Database and relaxing it with the learned potential PET-OMat"}, "ground_state": {"method": "r²SCAN", "program": "dft", "energy_above_hull_meV_per_atom": 16, "magnetic_order": "none"}, "notes_on_the_results": {"notes": ["Without the coupling, neither edge is a threefold level that lies clear of the other bands, so no split-off energy is given.", "Spins at the valence edge: the band's two branches lie within 1 meV of each other. Near Γ they part by 2αk, with a linear coefficient α of 0.08 eV Å across [0 0 1] and next to nothing along it. The spins circle round the point at right angles to k, in Rashba's pattern. Their component along any one axis makes up at most 50% of their squared length, with each direction of k weighted by its splitting squared. Rashba's pattern makes up 100% of the spins' squared length, with the same weights.", "Spins at the conduction edge: the band's two branches lie 391 meV apart. The edge is a valley away from the k-points at which time reversal makes them meet, so it has no linear coefficient. Of such points the band comes nearest to the edge at the zone-boundary point k = (0.5, 0.5, 0), 162 meV higher, near which its branches part by 2αk, with α of 0.99 eV Å along [1 1 0], 0.31 roughly along [1 −1 −1], and next to nothing at right angles to both.", "The remaining notes are on the crystal's structure and ground state.", "The crystal's relaxation moved far from the starting structure.", "Another structure of this formula, one built by analogy with a form of Ag₃SbS₃, in space group P2_1/c, lies 11 meV per atom below the crystal."]}, "run_times": {"this_property": ["r²SCAN+SOC single point with band energies (14 atoms, 28 k-points, with a search for the band edges over many further k-points): 53 s on 16 vCPUs (AMD EPYC)."]}}